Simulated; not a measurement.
{"formula": "Bi12SiO20", "space_group": "I23", "property": "orbital make-up of the electronic states", "method": {"name": "r²SCAN, with Löwdin's projections of the states", "program": "our DFT code", "known_error": "In our tests on 61 crystals, our DFT code and VASP agreed within 0.05 eV on a centre and 1 point on a share nine times in ten, but another choice of orbitals often changes a share by 10 to 60% of itself, and typically moves a centre by 0.1 eV, or by 0.3 for an early metal's d and 0.7 for a metal's p."}, "notes": ["Our DFT code projects the states on free atoms' orbitals, made orthogonal by Löwdin's method, and our own script averages over energy, so counts and shares are approximate.", "A shell's centre is the mean energy of the middle 80% of its filled states, over all its element's atoms, and its marks are the means around their 10% and 90% points. Its count includes its share of the bonds, so a formally empty shell has one too.", "What a shell has below the lowest energy that is counted, as in the 2s bands of N, O and F, is left out, so its count can be short.", "Energies are from the valence-band top, and states are counted down to −12 eV, or −17 for Bi 6s. A shell may have gaps between its marks, so its centre is a mean and needn't be a level. Weight in a distant band can pull a mark far out, and the centre too.", "The shares of the highest filled and the lowest empty state are means over any states that are degenerate with them. Those within 0.3 eV can differ, since a flatter band nearby can outweigh that state.", "The rest of the states lies in shells that aren't named, such as most elements' outer s, or in no orbital, as between the atoms.", "These states are calculated without spin–orbit coupling, which would split Bi 6p.", "The remaining notes are on the crystal's structure and ground state.", "With spin–orbit coupling a gap in r²SCAN is usually too narrow, so it needn't be nearer the real one than the gap without."], "caution": "The crystal's structure or ground state is in some doubt; see the notes after the results.", "structure": {"cell": {"a": 10.147}, "sites": [["Bi", "24f", 0.0162, 0.1759, 0.3178], ["Si", "2a", 0, 0, 0], ["O", "8c", 0.1972, 0.1972, 0.1972], ["O", "8c", 0.4061, 0.4061, 0.4061], ["O", "24f", 0.0136, 0.3667, 0.7503]], "relaxed_in": "r²SCAN", "starting_structure": "a measured one from the Crystallography Open Database"}, "values": {"filled_shells": {"Bi 6s": {"electrons_per_atom": 1.7, "centre_eV": -8.17, "lower_mark_eV": -10.0, "upper_mark_eV": -1.0}, "Bi 6p": {"electrons_per_atom": 1.4, "centre_eV": -3.42, "lower_mark_eV": -5.2, "upper_mark_eV": -1.2}, "Si 3p": {"electrons_per_atom": 0.9, "centre_eV": -3.78, "lower_mark_eV": -5.0, "upper_mark_eV": -1.6}, "O 2p": {"electrons_per_atom": 5.0, "centre_eV": -2.42, "lower_mark_eV": -5.5, "upper_mark_eV": -0.7}}, "shares_within_0.3_eV_of_the_valence_band_top_percent": {"O 2p": 80, "Bi 6s": 13, "Bi 6p": 5, "the rest": 2}, "shares_within_0.3_eV_of_the_conduction_band_bottom_percent": {"Bi 6p": 66, "O 2p": 12, "Bi 6s": 5, "the rest": 16}, "shares_of_the_highest_filled_state_percent": {"O 2p": 80, "Bi 6s": 13, "Bi 6p": 5, "the rest": 1}, "shares_of_the_lowest_empty_state_percent": {"Bi 6p": 66, "O 2p": 10, "Bi 6s": 8, "the rest": 16}}, "ground_state": {"method": "r²SCAN", "program": "our DFT code", "energy_above_hull_meV_per_atom": 0, "magnetic_order": "none"}, "notes_on_the_results": {"notes": ["The remaining notes are on the crystal's structure and ground state.", "The ground state's band edges weren't searched for again with spin–orbit coupling, so its gap with that may be too wide.", "Without spin–orbit coupling, a wide gap in r²SCAN of an oxide of Bi is typically within about 10% of the measured edge of absorption."]}, "run_times": {"this_property": ["Our DFT code, r²SCAN single point with density of states (33 atoms, 4×4×4 k-mesh, 8×8×8 k-mesh for the density of states): 45 s on 16 vCPUs (AMD EPYC)."]}}